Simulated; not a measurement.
{"material": "amorphous Nb₃₂Ba₉Te₅₉ oxide", "family": "optical oxide films and glasses", "design": {"base": "Te", "second": "Nb", "second_percent": 32, "third": "Ba", "third_percent": 9, "fourth": null, "fourth_percent": 0}, "nominal_atomic_percent": {"Ba": 2.93, "Nb": 10.42, "O": 67.43, "Te": 19.22}, "method": "The learned potential PET-MAD-S 1.6 cooled 6 melts of about 99 atoms (starting temperature 3500 to 4100 K) at 76 to 90 K/ps, with its pressure corrected to DFT's, to 45% of their starting temperature, and then to 300 K in a few ps. r²SCAN+rVV10 then relaxed each glass's atoms and volume at 0 K. Springs kept the hot anions from pairing. So fast a quench leaves more disorder than a real glass has, and the composition may really crystallise or unmix. VASP then calculated the cells in r²SCAN+rVV10 at one k-point, without spin. A cell counts as relaxed if no force is over 0.15 eV/Å. A learned potential proposes how the ions follow a strain or a field, and directions in which it slides are pinned. That can leave one cell's modulus a fifth too high. The moduli are Voigt's averages, an upper bound. Neighbours are counted within 1.32 times the cation's usual distance to its three nearest anions, and their means are over the cations. The mean bond length averages each kind of bond's median. The formation energy is from the elements' crystals and molecules, whose runs had their own cutoff and k-meshes, with no correction. The electrons' responses are plain r²SCAN's. The spectrum is of independent electrons on a finer mesh, with the empty bands raised by HSE06's shift. Tauc's line is fitted where α is 30,000 to 200,000 per cm, and no gap is given where it ends well below the cells' lowest transitions. The index is at 633 nm, from ε∞ in a finite field, with that spectrum's dispersion.", "check_against_measurements": {"summary": "Against measurements on dense films and bulk glasses of oxides and oxynitrides, this method's mean error, and its root-mean-square error in a change, were: density 1% low and 5% (45 cases); Young's modulus 18% low and 21% (29 cases); index 1% high and 3% (34 cases); dielectric constant κ 3% low and 37% (76 cases); Tauc gap 13% low and 23% (31 cases, and 1 with no value). Over amorphous materials of all sorts, they were 1% high and 2% for 50 bond lengths, and 1% high and 13% for 53 coordination numbers. No formation energy or thermal conductivity was compared.", "properties": {"density": {"bar": "met", "least_change_taken_as_resolved": "12%"}, "Young's modulus": {"bar": "missed, with an error in a change of 21% (23% among films), against a bar of 11% and 64% for predicting no change", "least_change_taken_as_resolved": "26%"}, "refractive index": {"bar": "missed, with an error in a change of 4.1% among films, against a bar of 3.5% and 19% for predicting no change", "least_change_taken_as_resolved": "7%"}, "dielectric constant κ": {"bar": "missed, with an error in a change of 37% (45% among films), against a bar of 15% and 90% for predicting no change", "least_change_taken_as_resolved": "57%"}, "Tauc gap": {"bar": "missed, with an error in a change of 23%, against a bar of 9% and 39% for predicting no change", "least_change_taken_as_resolved": "26%"}, "mean bond length": {"bar": "missed, with an error in a change of 2.7% among films, against a bar of 2% and 22% for predicting no change", "least_change_taken_as_resolved": "4%"}, "mean coordination number": {"bar": "missed, with an error in a change of 13% (15% among films), against a bar of 10% and 69% for predicting no change", "least_change_taken_as_resolved": "17%"}}}, "density_g_per_cm3": {"mean": 5.101, "standard_error": 0.057, "cells": 6}, "youngs_modulus_gpa": {"mean": 48.775, "standard_error": 2.968, "cells": 6}, "refractive_index": {"mean": 2.124, "standard_error": 0.022, "cells": 4}, "static_dielectric_constant": {"mean": 22.697, "standard_error": 1.69, "cells": 4}, "tauc_gap_ev": {"mean": 3.632, "standard_error": 0.066, "cells": 4}, "mean_coordination": {"mean": 4.907, "standard_error": 0.035, "cells": 6}, "mean_bond_length_angstrom": {"mean": 2.094, "standard_error": 0.008, "cells": 6}, "formation_energy_ev_per_atom": {"mean": -1.889, "standard_error": 0.009, "cells": 6}, "reuss_lower_bound_on_youngs_modulus_gpa": 44.128, "neighbours": {"Ba": {"O": {"number": 8.471, "median_distance_angstrom": 2.819}}, "Nb": {"O": {"number": 5.887, "median_distance_angstrom": 1.987}}, "O": {"Ba": {"number": 0.36, "median_distance_angstrom": 2.819}, "Nb": {"number": 0.912, "median_distance_angstrom": 1.987}, "Te": {"number": 1.095, "median_distance_angstrom": 1.945}}, "Te": {"O": {"number": 3.842, "median_distance_angstrom": 1.945}}}, "spectrum": {"note": "Near and below the gap it includes the defect states that so fast a quench leaves.", "photon_energy_ev": [2.6, 3.1, 3.6, 4.1, 4.6, 5.1, 5.6, 6.1, 6.6], "epsilon_2": [0.0, 0.0, 0.02, 0.469, 1.68, 3.241, 4.605, 5.242, 5.333]}, "notes_on_the_results": {"remarks": ["HSE06's highest filled and lowest empty levels at Γ, which may be a defect's, lie 3.88, 3.52, 3.70, 3.83 eV apart in the cells. It puts the six levels on each side of the gap 0.91 eV further apart, on average, than r²SCAN does.", "Tauc's line is fitted to the cells' mean r²SCAN spectrum of independent electrons, raised by that much, where α is 30,000 to 200,000 cm⁻¹. α first reaches 10,000 cm⁻¹ at 3.85 eV and 100,000 cm⁻¹ at 4.40 eV.", "The cells' own indices are 2.067, 2.175, 2.120, 2.132, and those cells' mean density is 5.093 g/cm³."]}, "run_times": ["melt and quench on the learned potential PET-MAD-S 1.6 (with VASP's single points, to correct its pressure), 6 runs (98 to 103 atoms): 8,174 to 10,155 s each on 4 vCPUs (AMD EPYC).", "r²SCAN+rVV10 relaxation in VASP, 6 runs (98 to 103 atoms): 606 to 3,786 s each on 16 vCPUs (AMD EPYC).", "r²SCAN response to a field in VASP, 4 runs (98 atoms): 2,511 to 5,265 s each on 16 vCPUs (AMD EPYC).", "r²SCAN+rVV10 force constants in VASP, 4 runs (98 atoms): 573 to 844 s each on 16 vCPUs (Intel Xeon).", "r²SCAN+rVV10 elastic constants in VASP, 6 runs (98 to 103 atoms): 753 to 2,414 s each on 16 vCPUs (AMD EPYC).", "HSE06 levels in VASP, 4 runs (98 atoms): 251 to 504 s each on 16 vCPUs (AMD EPYC, Intel Xeon).", "r²SCAN optical spectrum in VASP, 4 runs (98 atoms): 707 to 1,975 s each on 16 vCPUs (AMD EPYC)."]}